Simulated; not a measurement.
{"material": "Au(111) on ZrO₂-ended BaZrO₃(001) (cubic perovskite structure)", "family": "metal films on oxides and halides", "design": {"metal": "Au(111)", "substrate": "BaZrO3(001):ZrO2"}, "interface": "Au(111) on ZrO₂-ended BaZrO₃(001) (cubic perovskite structure)", "metal_structure": "fcc", "model": "A clean film on a clean face, at 0 K. It is strained to a common cell with at least six of its atoms to a layer, and never to a smaller one or a multiple of that, even where the two lattices match, so it usually meets the face at many different sites. The work of adhesion is the work to part them, or twice the metal's surface energy if that is less. The contact angle follows from it by the Young–Dupré equation.", "method": "r²SCAN+rVV10 with PAW at 450 eV, in the DFT code. The learned potential PET-MAD searched for the face's reconstruction and the film's placing, and DFT relaxed the lowest that it found, with the ceramic's lower half held and the film's outer layers rigid. There is no dipole correction. Each material's crystal and surface energy, and an insulator's band edges, were calculated once beforehand, and aren't among this design's timed runs.", "check_against_measurements": {"summary": "The work of adhesion was compared with published wetting, mostly read at second hand (Harding 1970, Ogino 1973, Li 1992, Gladkikh 2015, and others). Nearly all is of liquid drops, whose works were divided by 0.78, the median ratio of the liquids' measured tensions to the calculated surface energies. On 46 pairs, changes were 0.73 J/m² off, against 0.84 for predicting none, but changes of substrate alone were no better than predicting none, and Fe, Co and Ni on silica came out about 1 J/m² too low. So the least change is supported only for a change of metal. A single contact angle, fitted to all pairs, does better, at 0.60. Pairs that reacted in the laboratory were left out, though some are allowed here, such as Ti on MgO. The angle was not scored, and the height and the barrier are unchecked. Three pairs that were found later, on Y₂O₃ and BaTiO₃, were missed by 0.4 to 0.6 J/m², and leave those figures nearly as they are. Only 16 of the listed crystals were compared, so the rest are unchecked, as are films of Sb, Bi and compounds.", "properties": {"work of adhesion": {"bar": "missed, with an error in a change of 0.73 J/m² where at most 0.45 was allowed, and 73% of signs right where 80% were needed", "least_change_taken_as_resolved": "0.8 J/m²"}}, "failed": {"a work of adhesion's change between two substrates": "an error in a change of 0.68 J/m², against a bar of 0.45 and 0.60 for predicting no change"}}, "work_of_adhesion_J_per_m2": 0.89, "work_to_part_J_per_m2": 0.89, "work_to_part_before_sides_relax_J_per_m2": 0.98, "work_to_part_by_PET_MAD_J_per_m2": 0.48, "given_back_as_sides_relax_J_per_m2": {"film": 0.02, "ceramic": 0.06}, "contact_angle_degrees": 106, "metal_surface_energy_J_per_m2": 1.22, "ceramic_surface_energy_mean_of_both_faces_J_per_m2": 1.36, "first_layer_above_highest_ceramic_atom_angstrom": 2.6, "first_layer_to_nearest_ceramic_atom": {"Au–Ba": {"least_angstrom": 4.75, "mean_angstrom": 5.02, "film_atoms": 12, "film_atoms_near_the_least": 10, "near_means_within_angstrom": 0.35}, "Au–O": {"least_angstrom": 2.48, "mean_angstrom": 3.05, "film_atoms": 12, "film_atoms_near_the_least": 4, "near_means_within_angstrom": 0.35}, "Au–Zr": {"least_angstrom": 2.94, "mean_angstrom": 3.25, "film_atoms": 12, "film_atoms_near_the_least": 9, "near_means_within_angstrom": 0.35}}, "in_the_top_angstrom_of_a_cell_of_the_bare_face": "2 O and 1 Zr", "area_angstrom2": 87.9, "film_principal_strains": [0.0227, -0.0159], "angle_as_laid_between_film_shortest_in_plane_bond_and_face_shortest_repeat_degrees": 14.0, "k_mesh": [4, 2, 1], "electron_barrier_with_HSE06_edges_eV": 2.44, "ceramic_HSE06_gap_on_its_mesh_eV": 4.71, "barrier_range_over_the_middle_atoms_eV": 0.57, "barrier_definition": "The bulk's HSE06 conduction edge, lined up on the electrostatic potential at the slab's middle atoms, less the slab's r²SCAN+rVV10 Fermi level. The range is the span of those atoms' line-ups. That span is between single sites of a thin, relaxed slab, and isn't the mean's error. In 173 test designs the innermost atoms alone moved the mean by at most about 0.25 eV.", "bulk_HSE06_and_r2SCAN_edges_seconds_on_16_CPUs": 10, "structure_relaxed_by_PET_MAD": {"cell_angstrom": [[4.193, 4.193, 0.0], [-12.58, 8.387, 0.0], [0.0, 0.0, 27.289]], "elements": ["Ba", "Ba", "Ba", "Ba", "Ba", "O", "O", "O", "O", "O", "Zr", "Zr", "Zr", "Zr", "Zr", "O", "O", "O", "O", "O", "O", "O", "O", "O", "O", "Ba", "Ba", "Ba", "Ba", "Ba", "O", "O", "O", "O", "O", "Zr", "Zr", "Zr", "Zr", "Zr", "O", "O", "O", "O", "O", "O", "O", "O", "O", "O", "Au", "Au", "Au", "Au", "Au", "Au", "Au", "Au", "Au", "Au", "Au", "Au", "Au", "Au", "Au", "Au", "Au", "Au", "Au", "Au", "Au", "Au", "Au", "Au", "Au", "Au", "Au", "Au", "Au", "Au", "Au", "Au", "Au", "Au", "Au", "Au", "Au", "Au", "Au", "Au", "Au", "Au", "Au", "Au", "Au", "Au", "Au", "Au"], "positions_angstrom": [[-8.388, 8.383, 5.616], [-4.195, 4.19, 5.616], [-4.195, 8.383, 5.616], [-8.388, 12.576, 5.616], [-0.001, 4.19, 5.616], [-6.288, 10.487, 5.5], [-2.095, 6.294, 5.5], [-6.288, 6.294, 5.5], [2.098, 2.1, 5.5], [-2.095, 2.1, 5.5], [-6.29, 10.483, 7.541], [-2.097, 6.29, 7.541], [-6.29, 6.29, 7.541], [2.097, 2.097, 7.541], [-2.097, 2.097, 7.541], [-8.387, 10.483, 7.541], [-4.193, 6.29, 7.541], [-8.387, 6.29, 7.541], [-0.0, 2.097, 7.541], [0.0, 6.29, 7.541], [-6.29, 8.387, 7.541], [-2.097, 4.193, 7.541], [-6.29, 4.193, 7.541], [-10.483, 8.387, 7.541], [2.097, 4.193, 7.541], [-8.385, 8.384, 9.786], [-4.195, 4.195, 9.78], [-4.194, 8.391, 9.787], [-0.002, 0.004, 9.792], [0.006, 4.19, 9.793], [-6.26, 10.474, 9.706], [-2.092, 6.294, 9.698], [-6.309, 6.302, 9.707], [2.074, 2.136, 9.714], [-2.069, 2.064, 9.715], [-6.297, 10.486, 11.729], [-2.1, 6.291, 11.718], [-6.288, 6.287, 11.727], [-10.476, 10.473, 11.74], [-2.104, 2.105, 11.736], [-8.382, 10.482, 11.607], [-4.19, 6.293, 11.617], [-8.386, 6.306, 11.704], [0.01, 2.1, 11.713], [0.003, 6.283, 11.633], [-6.288, 8.393, 11.666], [-2.091, 4.194, 11.612], [-6.291, 4.192, 11.636], [-10.484, 8.389, 11.611], [2.121, 4.193, 11.745], [0.402, 1.935, 14.551], [-7.248, 11.707, 14.578], [-2.382, 2.664, 14.662], [2.503, 4.043, 14.531], [-9.371, 9.633, 14.582], [-5.853, 6.138, 14.673], [-0.977, 7.547, 14.603], [-0.296, 4.766, 14.598], [-8.654, 6.816, 14.559], [-3.753, 8.229, 14.608], [-3.074, 5.449, 14.612], [-6.56, 8.916, 14.576], [0.902, 3.556, 16.978], [-10.99, 9.159, 16.995], [-1.887, 4.262, 17.045], [-1.192, 1.45, 17.004], [-8.896, 11.254, 16.989], [-5.396, 7.767, 17.037], [-4.682, 4.951, 17.046], [0.197, 6.352, 17.04], [-8.193, 8.454, 16.993], [-7.502, 5.669, 17.032], [-2.6, 7.065, 17.032], [-6.099, 10.556, 16.997], [1.375, 5.176, 19.421], [2.074, 2.381, 19.421], [-1.42, 5.875, 19.421], [-0.722, 3.08, 19.421], [-0.023, 0.284, 19.421], [-4.915, 9.37, 19.421], [-4.216, 6.574, 19.421], [-3.517, 3.779, 19.421], [-7.71, 10.068, 19.421], [-7.011, 7.273, 19.421], [-6.312, 4.478, 19.421], [-9.807, 7.972, 19.421], [0.443, 1.915, 21.789], [-7.244, 11.699, 21.789], [-2.352, 2.614, 21.789], [2.54, 4.012, 21.789], [-9.341, 9.603, 21.789], [-5.847, 6.108, 21.789], [-0.954, 7.506, 21.789], [-0.256, 4.71, 21.789], [-8.642, 6.807, 21.789], [-3.75, 8.205, 21.789], [-3.051, 5.409, 21.789], [-6.546, 8.904, 21.789]]}, "structure_relaxed_by_DFT": {"cell_angstrom": [[4.193, 4.193, 0.0], [-12.58, 8.387, 0.0], [0.0, 0.0, 27.289]], "elements": ["Ba", "Ba", "Ba", "Ba", "Ba", "O", "O", "O", "O", "O", "Zr", "Zr", "Zr", "Zr", "Zr", "O", "O", "O", "O", "O", "O", "O", "O", "O", "O", "Ba", "Ba", "Ba", "Ba", "Ba", "O", "O", "O", "O", "O", "Zr", "Zr", "Zr", "Zr", "Zr", "O", "O", "O", "O", "O", "O", "O", "O", "O", "O", "Au", "Au", "Au", "Au", "Au", "Au", "Au", "Au", "Au", "Au", "Au", "Au", "Au", "Au", "Au", "Au", "Au", "Au", "Au", "Au", "Au", "Au", "Au", "Au", "Au", "Au", "Au", "Au", "Au", "Au", "Au", "Au", "Au", "Au", "Au", "Au", "Au", "Au", "Au", "Au", "Au", "Au", "Au", "Au", "Au", "Au", "Au", "Au"], "positions_angstrom": [[-8.388, 8.383, 5.616], [-4.195, 4.19, 5.616], [-4.195, 8.383, 5.616], [-8.388, 12.576, 5.616], [-0.001, 4.19, 5.616], [-6.288, 10.487, 5.5], [-2.095, 6.294, 5.5], [-6.288, 6.294, 5.5], [2.098, 2.1, 5.5], [-2.095, 2.1, 5.5], [-6.29, 10.483, 7.541], [-2.097, 6.29, 7.541], [-6.29, 6.29, 7.541], [2.097, 2.097, 7.541], [-2.097, 2.097, 7.541], [-8.387, 10.483, 7.541], [-4.193, 6.29, 7.541], [-8.387, 6.29, 7.541], [0.0, 2.097, 7.541], [0.0, 6.29, 7.541], [-6.29, 8.387, 7.541], [-2.097, 4.193, 7.541], [-6.29, 4.193, 7.541], [-10.483, 8.387, 7.541], [2.097, 4.193, 7.541], [-8.37, 8.372, 9.762], [-4.201, 4.2, 9.754], [-4.192, 8.392, 9.76], [-0.006, 0.01, 9.768], [0.003, 4.195, 9.765], [-6.23, 10.45, 9.707], [-2.09, 6.306, 9.689], [-6.34, 6.319, 9.72], [2.03, 2.182, 9.725], [-2.029, 2.016, 9.734], [-6.296, 10.491, 11.706], [-2.098, 6.294, 11.689], [-6.273, 6.288, 11.725], [-10.459, 10.464, 11.721], [-2.11, 2.125, 11.733], [-8.382, 10.473, 11.602], [-4.189, 6.29, 11.624], [-8.387, 6.332, 11.797], [0.016, 2.115, 11.847], [0.005, 6.272, 11.638], [-6.282, 8.4, 11.736], [-2.096, 4.194, 11.602], [-6.291, 4.194, 11.654], [-10.501, 8.392, 11.607], [2.148, 4.196, 11.885], [0.314, 1.972, 14.374], [-7.312, 11.747, 14.474], [-2.467, 2.713, 14.616], [2.424, 4.084, 14.344], [-9.433, 9.664, 14.515], [-5.917, 6.162, 14.643], [-1.052, 7.584, 14.499], [-0.382, 4.816, 14.468], [-8.711, 6.841, 14.402], [-3.826, 8.252, 14.491], [-3.15, 5.48, 14.53], [-6.629, 8.938, 14.452], [0.882, 3.558, 16.786], [-11.024, 9.173, 16.846], [-1.892, 4.269, 16.908], [-1.208, 1.44, 16.834], [-8.924, 11.27, 16.84], [-5.416, 7.79, 16.896], [-4.699, 4.946, 16.912], [0.169, 6.344, 16.901], [-8.221, 8.454, 16.846], [-7.545, 5.673, 16.887], [-2.625, 7.076, 16.883], [-6.126, 10.569, 16.834], [1.408, 5.146, 19.212], [2.107, 2.351, 19.212], [-1.388, 5.845, 19.212], [-0.689, 3.05, 19.212], [0.01, 0.254, 19.212], [-4.882, 9.34, 19.212], [-4.183, 6.544, 19.212], [-3.484, 3.749, 19.212], [-7.678, 10.039, 19.212], [-6.979, 7.243, 19.212], [-6.28, 4.448, 19.212], [-9.774, 7.942, 19.212], [0.476, 1.885, 21.579], [-7.212, 11.67, 21.579], [-2.32, 2.584, 21.579], [2.572, 3.982, 21.579], [-9.308, 9.573, 21.579], [-5.814, 6.078, 21.579], [-0.922, 7.476, 21.579], [-0.223, 4.681, 21.579], [-8.61, 6.777, 21.579], [-3.717, 8.175, 21.579], [-3.018, 5.38, 21.579], [-6.513, 8.874, 21.579]]}, "run_times": ["search of a film's placings with PET-MAD (98 atoms): 64 s on 16 vCPUs (AMD EPYC).", "r²SCAN+rVV10 relaxation of a slab, 5 runs (48 to 98 atoms): 56 to 332 s each on 16 vCPUs (AMD EPYC, Intel Xeon).", "r²SCAN+rVV10 levels of a slab (98 atoms): 79 s on 16 vCPUs (AMD EPYC)."]}